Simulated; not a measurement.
{"formula": "Sr3SbAs", "space_group": "P2_1/c", "property": "infrared spectrum", "method": {"name": "r²SCAN+rVV10, from the harmonic vibrations at Γ and the Born charges, with the response to a field in r²SCAN", "program": "dft", "known_error": "In our tests of r²SCAN on 200 measured infrared and Raman lines of 41 crystals, half of the frequencies were within 1.6% and nine in ten within 7%, soft ones worst, but no intensity was compared with a measurement."}, "notes": ["By symmetry, the optical modes are 15Ag + 15Bg, seen in Raman spectra alone; and 14Au + 13Bu, seen in infrared spectra alone.", "Only a few kinds of bond are examined in naming a mode's motion, so it may also stretch others.", "The lines are at their harmonic, transverse frequencies. Stability away from Γ wasn't calculated. Intensities are areas, averaged over directions and for a mole of the formula as it's written. A relative one has the largest as 100, and is null where symmetry forbids the line. Brackets give the direction of the field that is absorbed. Only the main shares of the kinetic energy are given.", "The values leave out spin–orbit coupling.", "The remaining notes are on the crystal's structure and ground state.", "Without spin–orbit coupling, a narrow gap in r²SCAN+rVV10 of a compound of Sb, Te, Hg or Tl can be too wide as well as too narrow."], "structure": {"cell": {"a": 9.286, "b": 8.591, "c": 8.911, "beta": 98.97}, "sites": [["Sr", "4e", 0.0545, 0.0062, 0.2206], ["Sr", "4e", 0.2677, 0.1136, 0.585], ["Sr", "4e", 0.3714, 0.7042, 0.483], ["Sb", "4e", 0.413, 0.0659, 0.2639], ["As", "4e", 0.0581, 0.7177, 0.0123]], "relaxed_in": "r²SCAN+rVV10", "starting_structure": "a calculated one from the Alexandria database"}, "values": {"infrared_active_lines": 27, "strongest_line_cm-1": 159, "its_intensity_km_per_mol": 245, "total_intensity_km_per_mol": 1111, "highest_polar_longitudinal_frequency_cm-1": 192, "lines": [{"frequency_cm-1": 49, "symmetry": "Bu (⊥ b)", "relative_intensity": 6, "raman_active": false, "kinetic_energy": "Sr 53%, As 31%, Sb 16%"}, {"frequency_cm-1": 55, "symmetry": "Bg", "relative_intensity": null, "raman_active": true, "kinetic_energy": "Sr 63%, As 20%, Sb 16%"}, {"frequency_cm-1": 57, "symmetry": "Au (∥ b)", "relative_intensity": 1, "raman_active": false, "kinetic_energy": "Sr 51%, As 30%, Sb 19%"}, {"frequency_cm-1": 58, "symmetry": "Ag", "relative_intensity": null, "raman_active": true, "kinetic_energy": "Sr 59%, Sb 37%"}, {"frequency_cm-1": 61, "symmetry": "Au (∥ b)", "relative_intensity": 0, "raman_active": false, "kinetic_energy": "Sr 67%, Sb 26%"}, {"frequency_cm-1": 63, "symmetry": "Ag", "relative_intensity": null, "raman_active": true, "kinetic_energy": "Sr 72%, Sb 18%"}, {"frequency_cm-1": 66, "symmetry": "Bg", "relative_intensity": null, "raman_active": true, "kinetic_energy": "Sr 76%, Sb 19%"}, {"frequency_cm-1": 72, "symmetry": "Ag", "relative_intensity": null, "raman_active": true, "kinetic_energy": "Sr 75%, Sb 23%"}, {"frequency_cm-1": 73, "symmetry": "Bu (⊥ b)", "relative_intensity": 1, "raman_active": false, "kinetic_energy": "Sr 76%, Sb 16%"}, {"frequency_cm-1": 76, "symmetry": "Au (∥ b)", "relative_intensity": 0, "raman_active": false, "kinetic_energy": "Sr 62%, Sb 28%"}, {"frequency_cm-1": 76, "symmetry": "Ag", "relative_intensity": null, "raman_active": true, "kinetic_energy": "Sr 77%, As 16%"}, {"frequency_cm-1": 80, "symmetry": "Bg", "relative_intensity": null, "raman_active": true, "kinetic_energy": "Sr 90%"}, {"frequency_cm-1": 81, "symmetry": "Ag", "relative_intensity": null, "raman_active": true, "kinetic_energy": "Sr 77%"}, {"frequency_cm-1": 83, "symmetry": "Bg", "relative_intensity": null, "raman_active": true, "kinetic_energy": "Sr 90%"}, {"frequency_cm-1": 86, "symmetry": "Bu (⊥ b)", "relative_intensity": 0, "raman_active": false, "kinetic_energy": "Sr 64%, As 23%"}, {"frequency_cm-1": 86, "symmetry": "Ag", "relative_intensity": null, "raman_active": true, "kinetic_energy": "Sb 54%, Sr 43%"}, {"frequency_cm-1": 87, "symmetry": "Bg", "relative_intensity": null, "raman_active": true, "kinetic_energy": "Sr 55%, Sb 36%"}, {"frequency_cm-1": 88, "symmetry": "Au (∥ b)", "relative_intensity": 0, "raman_active": false, "kinetic_energy": "Sr 49%, Sb 38%"}, {"frequency_cm-1": 91, "symmetry": "Au (∥ b)", "relative_intensity": 6, "raman_active": false, "kinetic_energy": "Sr 70%, Sb 30%"}, {"frequency_cm-1": 93, "symmetry": "Bg", "relative_intensity": null, "raman_active": true, "kinetic_energy": "Sr 47%, Sb 38%, As 16%"}, {"frequency_cm-1": 93, "symmetry": "Ag", "relative_intensity": null, "raman_active": true, "kinetic_energy": "Sr 47%, As 35%, Sb 18%"}, {"frequency_cm-1": 95, "symmetry": "Bg", "relative_intensity": null, "raman_active": true, "kinetic_energy": "Sr 47%, Sb 36%, As 18%"}, {"frequency_cm-1": 99, "symmetry": "Bu (⊥ b)", "relative_intensity": 5, "raman_active": false, "kinetic_energy": "Sr 52%, Sb 29%, As 19%"}, {"frequency_cm-1": 100, "symmetry": "Au (∥ b)", "relative_intensity": 21, "raman_active": false, "kinetic_energy": "Sr 79%, Sb 16%"}, {"frequency_cm-1": 102, "symmetry": "Ag", "relative_intensity": null, "raman_active": true, "kinetic_energy": "Sr 52%, As 33%, Sb 15%", "motion": "stretches Sr–As"}, {"frequency_cm-1": 104, "symmetry": "Bu (⊥ b)", "relative_intensity": 21, "raman_active": false, "kinetic_energy": "Sr 55%, As 33%", "motion": "stretches Sr–As"}, {"frequency_cm-1": 104, "symmetry": "Ag", "relative_intensity": null, "raman_active": true, "kinetic_energy": "Sr 51%, Sb 33%, As 15%"}, {"frequency_cm-1": 107, "symmetry": "Au (∥ b)", "relative_intensity": 27, "raman_active": false, "kinetic_energy": "Sr 53%, Sb 45%"}, {"frequency_cm-1": 107, "symmetry": "Bu (⊥ b)", "relative_intensity": 21, "raman_active": false, "kinetic_energy": "Sr 76%", "motion": "stretches Sr–As"}, {"frequency_cm-1": 108, "symmetry": "Au (∥ b)", "relative_intensity": 0, "raman_active": false, "kinetic_energy": "Sr 72%, Sb 25%"}, {"frequency_cm-1": 113, "symmetry": "Ag", "relative_intensity": null, "raman_active": true, "kinetic_energy": "Sr 58%, As 27%"}, {"frequency_cm-1": 113, "symmetry": "Bg", "relative_intensity": null, "raman_active": true, "kinetic_energy": "Sr 60%, Sb 38%"}, {"frequency_cm-1": 115, "symmetry": "Au (∥ b)", "relative_intensity": 0, "raman_active": false, "kinetic_energy": "Sr 49%, As 42%", "motion": "stretches Sr–As"}, {"frequency_cm-1": 115, "symmetry": "Bu (⊥ b)", "relative_intensity": 43, "raman_active": false, "kinetic_energy": "Sr 50%, Sb 50%"}, {"frequency_cm-1": 119, "symmetry": "Bg", "relative_intensity": null, "raman_active": true, "kinetic_energy": "Sb 58%, Sr 33%"}, {"frequency_cm-1": 122, "symmetry": "Bu (⊥ b)", "relative_intensity": 48, "raman_active": false, "kinetic_energy": "Sb 70%, Sr 26%"}, {"frequency_cm-1": 125, "symmetry": "Bu (⊥ b)", "relative_intensity": 0, "raman_active": false, "kinetic_energy": "Sr 85%"}, {"frequency_cm-1": 125, "symmetry": "Ag", "relative_intensity": null, "raman_active": true, "kinetic_energy": "Sr 52%, As 33%, Sb 15%", "motion": "stretches Sr–As"}, {"frequency_cm-1": 125, "symmetry": "Bg", "relative_intensity": null, "raman_active": true, "kinetic_energy": "As 65%, Sr 32%", "motion": "stretches Sr–As"}, {"frequency_cm-1": 126, "symmetry": "Bu (⊥ b)", "relative_intensity": 29, "raman_active": false, "kinetic_energy": "Sr 77%, Sb 17%"}, {"frequency_cm-1": 126, "symmetry": "Au (∥ b)", "relative_intensity": 48, "raman_active": false, "kinetic_energy": "Sr 65%, As 23%", "motion": "stretches Sr–As"}, {"frequency_cm-1": 130, "symmetry": "Ag", "relative_intensity": null, "raman_active": true, "kinetic_energy": "Sr 55%, Sb 34%"}, {"frequency_cm-1": 131, "symmetry": "Bg", "relative_intensity": null, "raman_active": true, "kinetic_energy": "Sr 64%, Sb 24%"}, {"frequency_cm-1": 133, "symmetry": "Au (∥ b)", "relative_intensity": 15, "raman_active": false, "kinetic_energy": "Sr 78%, As 21%", "motion": "stretches Sr–As"}, {"frequency_cm-1": 137, "symmetry": "Au (∥ b)", "relative_intensity": 0, "raman_active": false, "kinetic_energy": "Sr 74%, Sb 24%"}, {"frequency_cm-1": 138, "symmetry": "Bg", "relative_intensity": null, "raman_active": true, "kinetic_energy": "Sr 78%"}, {"frequency_cm-1": 141, "symmetry": "Ag", "relative_intensity": null, "raman_active": true, "kinetic_energy": "Sr 79%, Sb 17%"}, {"frequency_cm-1": 145, "symmetry": "Bu (⊥ b)", "relative_intensity": 29, "raman_active": false, "kinetic_energy": "Sr 51%, As 48%", "motion": "stretches Sr–As"}, {"frequency_cm-1": 150, "symmetry": "Bu (⊥ b)", "relative_intensity": 3, "raman_active": false, "kinetic_energy": "Sr 92%", "motion": "stretches Sr–As"}, {"frequency_cm-1": 152, "symmetry": "Bg", "relative_intensity": null, "raman_active": true, "kinetic_energy": "As 56%, Sr 44%", "motion": "stretches Sr–As"}, {"frequency_cm-1": 156, "symmetry": "Au (∥ b)", "relative_intensity": 9, "raman_active": false, "kinetic_energy": "As 62%, Sr 37%", "motion": "stretches Sr–As"}, {"frequency_cm-1": 158, "symmetry": "Au (∥ b)", "relative_intensity": 16, "raman_active": false, "kinetic_energy": "As 62%, Sr 36%", "motion": "stretches Sr–As"}, {"frequency_cm-1": 158, "symmetry": "Bg", "relative_intensity": null, "raman_active": true, "kinetic_energy": "Sr 81%", "motion": "stretches Sr–As"}, {"frequency_cm-1": 159, "symmetry": "Bu (⊥ b)", "relative_intensity": 100, "raman_active": false, "kinetic_energy": "As 70%, Sr 30%", "motion": "stretches Sr–As"}, {"frequency_cm-1": 159, "symmetry": "Ag", "relative_intensity": null, "raman_active": true, "kinetic_energy": "Sr 65%, As 33%", "motion": "stretches Sr–As"}, {"frequency_cm-1": 171, "symmetry": "Ag", "relative_intensity": null, "raman_active": true, "kinetic_energy": "As 61%, Sr 38%", "motion": "stretches Sr–As"}, {"frequency_cm-1": 172, "symmetry": "Bg", "relative_intensity": null, "raman_active": true, "kinetic_energy": "As 56%, Sr 43%", "motion": "stretches Sr–As"}]}, "ground_state": {"method": "r²SCAN+rVV10", "program": "dft", "energy_above_hull_meV_per_atom": 34, "magnetic_order": "none"}, "notes_on_the_results": {"notes": ["The Born charges, as means over directions and each element's atoms, are 2.11 for Sr, −3.05 for Sb and −3.28 for As. A line's dipole needn't follow from the mean Born charges, since their principal values run from 1.43 to 2.82 for Sr.", "The remaining notes are on the crystal's structure and ground state.", "Another structure of this formula, one built by analogy with a form of Ca₃SbAs, in space group Pmmn, lies 28 meV per atom below the crystal."]}, "run_times": {"this_property": ["r²SCAN+rVV10 finite-difference Γ-point phonons with their ground state (20 atoms, 36 k-points): 8.0 min on 16 vCPUs (Intel Xeon).", "r²SCAN DFPT permittivity and Born charges with their ground state (20 atoms, 36 k-points, further k-points of its own for the field's response): 7.0 min on 16 vCPUs (Intel Xeon).", "Together these used 4.0 vCPU-hours."]}}